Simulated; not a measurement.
{"formula": "Sc5Pt4Au", "space_group": "P4/mmm", "property": "orbital make-up of the electronic states", "method": {"name": "r²SCAN, with Löwdin's projections of the states", "program": "our DFT code", "known_error": "In our tests on 61 crystals, our DFT code and VASP agreed within 0.05 eV on a centre and 1 point on a share nine times in ten, but another choice of orbitals often changes a share by 10 to 60% of itself, and typically moves a centre by 0.1 eV, or by 0.3 for an early metal's d and 0.7 for a metal's p."}, "notes": ["Our DFT code projects the states on free atoms' orbitals, made orthogonal by Löwdin's method, and our own script averages over energy, so counts and shares are approximate.", "A shell's centre is the mean energy of the middle 80% of its filled states, over all its element's atoms, and its marks are the means around their 10% and 90% points. Its count includes its share of the bonds, so a formally empty shell has one too.", "Energies are from the Fermi level, and states are counted down to −12 eV, or −17 for Sc 3d. A shell may have gaps between its marks, so its centre is a mean and needn't be a level. Weight in a distant band can pull a mark far out, and the centre too.", "Densities of states are of both spins, and are converged to about 5%, except beside narrow peaks and in dips. Those at the Fermi level are averaged over about 0.1 eV, so beside a steep edge they take in its tail.", "The rest of the states lies in shells that aren't named, such as most elements' outer s, or in no orbital, as between the atoms. Most metals' empty p shells aren't projected on, so their neighbours' counts and shares take in part of that weight.", "The d shell of Sc is wide enough to take in part of the neighbours' states, so its weight in the filled states and at the Fermi level can be too high.", "These states are calculated without spin–orbit coupling, which would split Au 5d and Pt 5d."], "structure": {"cell": {"a": 3.309, "c": 16.473}, "sites": [["Sc", "1a", 0, 0, 0], ["Sc", "2g", 0, 0, 0.196], ["Sc", "2g", 0, 0, 0.3928], ["Pt", "2h", 0.5, 0.5, 0.0979], ["Pt", "2h", 0.5, 0.5, 0.2948], ["Au", "1d", 0.5, 0.5, 0.5]], "relaxed_in": "r²SCAN", "starting_structure": "a calculated one from the Alexandria database"}, "values": {"filled_shells": {"Sc 3d": {"electrons_per_atom": 1.8, "centre_eV": -3.0, "lower_mark_eV": -5.5, "upper_mark_eV": -0.4}, "Pt 5d": {"electrons_per_atom": 9.0, "centre_eV": -3.88, "lower_mark_eV": -5.1, "upper_mark_eV": -2.4}, "Au 5d": {"electrons_per_atom": 9.6, "centre_eV": -5.16, "lower_mark_eV": -5.9, "upper_mark_eV": -3.8}}, "states_at_the_fermi_level_per_eV_per_atom": 0.58, "mean_states_per_eV_per_atom_in_ranges_from_the_fermi_level": {"−1.5 to 0 eV": 0.44, "−0.3 to 0 eV": 0.49, "0 to 0.3 eV": 0.68, "0 to 1.5 eV": 1.1}, "shares_at_the_fermi_level_percent": {"Sc 3d": 49, "Pt 5d": 18, "Au 5d": 1, "the rest": 32}, "states_at_the_fermi_level_per_eV_per_atom_of_its_element": {"Sc 3d": 0.57, "Pt 5d": 0.26, "Au 5d": 0.085}}, "ground_state": {"method": "r²SCAN", "program": "our DFT code", "energy_above_hull_meV_per_atom": 12, "magnetic_order": "none"}, "notes_on_the_results": {"notes": ["Within 1.5 eV of the Fermi level the density of states, per eV and atom and averaged over about 0.1 eV, is highest (1.65) at +1.20 eV. Within 1.5 eV of the Fermi level it is lowest (0.34) at the lower end of that range."]}, "run_times": {"this_property": ["Our DFT code, r²SCAN single point with density of states (10 atoms, 363 k-points, 1,600-point k-mesh for the density of states): 19 s on 16 vCPUs (AMD EPYC)."]}}